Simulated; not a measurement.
{"formula": "RbTl(SO4)2", "space_group": "R32", "property": "Pockels effect", "method": {"name": "r²SCAN perturbation theory for χ⁽²⁾, the Raman tensors, the Born charges and the vibrations at Γ, in a clamped cell at 0 K and at low optical frequency", "program": "The DFT code, with our own scripts for combining those by Veithen, Gonze and Ghosez's formula", "known_error": "In our tests of χ⁽²⁾, from which the electrons' part follows, on 17 crystals with gaps over 1.5 eV in r²SCAN, a main entry was typically 15% from the one measured with infrared light and at worst 3 times it, in NaNO₂, and small entries were far rougher."}, "notes": ["The electrons' response keeps r²SCAN's own gap, which is about 2.7 eV on its k-mesh, though a mesh can miss the band edges. The electrons' part of r doesn't rest on the vibrations, and is given for its own best directions.", "The tests that give the known error had no compound of Tl.", "The values leave out spin–orbit coupling.", "The remaining notes are on the crystal's structure and ground state.", "A real form can lie above another if it is made at high pressure or temperature. DFT can also misrank two forms, as r²SCAN puts rutile above anatase, and hcp Co above bcc.", "The gap in r²SCAN is typically 20 to 30% too narrow, by our tests."], "values": {"largest_r_pm_per_V": null, "largest_n3r_pm_per_V": null, "largest_n3r_over_the_permittivity_along_the_field_pm_per_V": null, "largest_electrons_part_pm_per_V": 1.25, "refractive_indices_for_light_polarised": {"across c": 1.708, "along c": 1.684}}, "structure": {"cell": {"a": 4.903, "c": 25.857}, "sites": [["Rb", "3a", 0, 0, 0], ["Tl", "3b", 0, 0, 0.5], ["S", "6c", 0, 0, 0.2415], ["O", "6c", 0, 0, 0.2976], ["O", "18f", 0.0052, 0.7159, 0.2219]], "relaxed_in": "r²SCAN", "starting_structure": "a calculated one from the Materials Project"}, "ground_state": {"method": "r²SCAN", "program": "dft", "energy_above_hull_meV_per_atom": 13, "magnetic_order": "none"}, "notes_on_the_results": {"notes": ["No r is given. A vibration at Γ is imaginary, at 57i cm⁻¹, so in r²SCAN the crystal would distort, unless zero-point motion or heat holds it. The ions' response is given only at a minimum. That vibration's kinetic energy is 79% O. Moving the atoms along the vibration at 57i cm⁻¹ would lower the space group to C2, or further, depending on how its components are combined.", "The remaining notes are on the crystal's structure and ground state.", "The crystal lies 13 meV per atom above another structure of this formula, one from OQMD in space group C2."]}, "run_times": {"this_property": ["r²SCAN DFPT Raman tensors and χ⁽²⁾ with their ground state (12 atoms, 5×5×5 k-mesh, further k-points of its own for the field's response): 56 s on 16 vCPUs (AMD EPYC).", "r²SCAN DFPT Γ-point phonons, permittivity and Born charges with their ground state (12 atoms, 108 k-points, further k-points of its own for the field's response): 29 s on 16 vCPUs (AMD EPYC).", "Together these used 23 vCPU-minutes."]}}